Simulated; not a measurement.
{"formula": "MgAl2S4", "space_group": "R-3m", "property": "point defect", "of": {"defect": "interstitial Al"}, "method": {"name": "HSE06 supercell at one k-point, with the atoms held where r²SCAN+rVV10 left them after a search in PBEsol, and corrected for its size", "program": "VASP 6.6.1, with our DFT code for the band gap and the permittivities, and pydefect 0.10.1 for the correction"}, "notes": ["Charges from +3 to +1 were calculated, in a supercell of 49 atoms whose images lie 9.8 Å apart. There, at one mean-value k-point, away from Γ, VASP relaxed eight defect structures with PBEsol, and then, with r²SCAN+rVV10, the best at each charge that the defect held. A relaxation stops, often at its first step in the second functional, once it is predicted to gain under 4 meV more in the first or 8 meV in the second, and that gain is counted. One that runs out of steps may have up to 50 meV left. The size correction (after Kumagai and Oba) uses a static permittivity of 5.8 to 8.6 by axis.", "Each charge's spin was chosen at a k-point that splits degenerate levels, and in PBEsol unless another came close there, so a higher one may be the true one. Only its likeliest places were calculated, so a lower one may have been missed. Only the nearest neighbours are listed, so longer bonds may be left out.", "The remaining notes are on the crystal's structure and ground state.", "The gap in r²SCAN+rVV10 is typically 20 to 30% too narrow, by our tests."], "caution": "Some of these results are doubtful; see the notes after them.", "values": {"host_band_gap_eV": 2.98, "stable_charges": [3, 2, 1, 0], "further_charges_may_be_stable": true, "transition_levels": [{"charges": "+3/+2", "above_valence_band_eV": 1.03, "below_conduction_band_eV": 1.95}, {"charges": "+2/+1", "above_valence_band_eV": 1.1, "below_conduction_band_eV": 1.88}, {"charges": "+1/0", "above_valence_band_eV": null, "below_conduction_band_eV": null}]}, "structure": {"cell": {"a": 3.685, "c": 36.643}, "sites": [["Mg", "3a", 0, 0, 0], ["Al", "6c", 0, 0, 0.2369], ["S", "6c", 0, 0, 0.1224], ["S", "6c", 0, 0, 0.2957]], "relaxed_in": "r²SCAN+rVV10", "starting_structure": "a calculated one from the Materials Project"}, "ground_state": {"method": "r²SCAN+rVV10", "program": "our DFT code", "energy_above_hull_meV_per_atom": 38, "magnetic_order": "none"}, "notes_on_the_results": {"notes": ["VASP then ran HSE06 on three of the defect's structures and on the perfect cell, with the atoms held. Those are the states that were stable in r²SCAN or might become so, and the hybrid hasn't tested any other charge. The valence-band top is the perfect cell's highest level, moved by r²SCAN's step from its k-point to the true top, and the gap of 3.0 eV is HSE06's by our DFT code.", "As the Fermi level rises through the gap, the defect's charge goes from +3 to +2, then +1, then 0. (+3/+2) lies 1.03 eV above the valence-band top and 1.95 eV below the conduction-band bottom. (+2/+1) lies 1.10 eV above the valence-band top and 1.88 eV below the conduction-band bottom. (+1/0) isn't settled: at a charge of 0, its electron might trap itself in so polar a crystal, and no distortion that would trap it was calculated. It isn't known whether the defect can turn negative.", "Counting from the valence-band top, the study from r²SCAN+rVV10's energies, in the same gap, has (+3/+2) at 0.98 eV; (+2/+1) at 1.13 eV; (+1/0) not settled.", "At a charge of +3, it has 4 S at 2.17 to 2.34 Å. At a charge of +2, with one unpaired electron and 34% of the atoms' spin on one Al, it has 3 S at 2.19 Å. At a charge of +1, it has 3 S at 2.21 Å and 3 Al at 2.64 Å.", "The charge +2 is stable by only 0.04 eV, which is within this method's error, so it may not be stable at all. HSE06 often makes so wide a gap too narrow, by a few tenths of an eV or, in the widest, by over 2 eV, so levels may lie further from one edge or both than is given, and one just inside the true gap may be missed.", "The remaining notes are on the crystal's structure and ground state.", "The crystal lies 38 meV per atom above another structure of this formula, a measured one (COD 1536643) in space group Pnma."], "on_the_method": {"known_error": "This sort of defect wasn't checked systematically, but donors' levels deeper than 0.1 eV were 0.3 eV from measured ones on average, and anion vacancies' 0.5 eV."}}, "run_times": {"this_property": ["Our DFT code, r²SCAN single point, 2 runs (7 atoms): 4 s (100 k-points) and 5 s (256 k-points) on 4 vCPUs (AMD EPYC).", "Our DFT code, r²SCAN single point with band energies, 2 runs (7 atoms, 100 k-points): 4 s (bands at 19 k-points) and 5 s (bands at 59 k-points) on 4 vCPUs (AMD EPYC).", "Our DFT code, HSE06 single point with band energies (7 atoms, 100 k-points, bands at 2 k-points): 28 s on 16 vCPUs (AMD EPYC).", "Our DFT code, r²SCAN single point with band energies (7 atoms, 128 k-points, bands at 4 k-points): 8 s on 4 vCPUs (AMD EPYC).", "Our DFT code, r²SCAN DFPT Γ-point phonons, permittivity and Born charges with their ground state (7 atoms, 121 k-points, further k-points of its own for the field's response): 15 s on 16 vCPUs (AMD EPYC).", "pydefect, finite-size charge corrections, 14 runs: 1 to 3 s each on 4 vCPUs (AMD EPYC), summing to 30 s.", "Its runs, timed or not, include those on the perfect crystal, and the semilocal search for the defect's structures."]}}